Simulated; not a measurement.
{"formula": "Bi3AsS6", "space_group": "Cmc2_1", "property": "Seebeck coefficient against doping and temperature", "of": {"carriers": "electrons"}, "method": {"name": "Boltzmann equation at a constant relaxation time, on r²SCAN's bands with spin–orbit coupling and without rVV10", "program": "The DFT code and BoltzTraP2 26.3.1", "known_error": "In our only tests with gaps over 1 eV in r²SCAN, on three oxides and TiCoSb, whose gaps reach 2.2 eV, it fell short of all 14 measured coefficients, typically by a third. Our checks add no k-points between the lines that a note describes, so a value can occasionally be off by several times what they show, above all where many bands cross near an edge, as in a supercell."}, "notes": ["Each mass is that of one parabolic band with as many electrons and the same conductivity or Seebeck coefficient. Those are of the electrons alone, and count the undoped crystal's own among them.", "The values without an axis are for grains of all orientations side by side.", "While one sign of carrier conducts, the coefficient depends on how the relaxation time changes with energy, and not on its length. The second set of values has scattering in proportion to the density of states, which in doped crystals missed measurements by more, nearly always falling short, and sometimes had the wrong sign.", "The highest power factor is sought among the dopings of 10¹⁷ to 10²¹ per cm³ that give the coefficient the carriers' own sign, and leave the Fermi level within 0.5 eV of the gap.", "Doping only moves the Fermi level in the static crystal's bands, which is crude at 10²¹ per cm³. Phonon drag and polarons are left out, and whether the crystal can be so doped or so heated isn't calculated.", "The remaining notes are on the crystal's structure and ground state.", "Without spin–orbit coupling, the gap in r²SCAN+rVV10 of a compound of Pb, Bi or Po can be far wider than the real one, as it is in PbTe and Bi₂Te₃.", "With spin–orbit coupling a gap in r²SCAN+rVV10 is usually too narrow, so it needn't be nearer the real one than the gap without."], "caution": "Some of these results are doubtful; see the notes after them.", "structure": {"cell": {"a": 10.864, "b": 13.618, "c": 6.904}, "sites": [["Bi", "4a", 0, 0.1069, 0], ["Bi", "8b", 0.192, 0.3888, 0.025], ["As", "4a", 0, 0.3324, 0.5966], ["S", "4a", 0, 0.2688, 0.2079], ["S", "4a", 0, 0.4721, 0.8176], ["S", "8b", 0.1556, 0.2451, 0.7356], ["S", "8b", 0.169, 0.0266, 0.2393]], "relaxed_in": "r²SCAN+rVV10", "starting_structure": "a calculated one from the Alexandria database"}, "values": {"net_doping_per_cm3": [1e+18, 1e+19, 1e+20, 1e+21], "seebeck_coefficient_microvolt_per_K": {"300 K": [-637, -439, -242, -52], "600 K": [-690, -492, -293, -95], "900 K": [-333, -512, -323, -125]}, "seebeck_coefficient_with_scattering_by_density_of_states_microvolt_per_K": {"300 K": [-610, -412, -219, -45], "600 K": [-674, -476, -278, -83], "900 K": [-419, -502, -310, -113]}, "seebeck_coefficient_by_axis_microvolt_per_K": {"a": {"300 K": [-647, -449, -250, -53], "600 K": [-696, -498, -300, -104], "900 K": [-483, -524, -331, -133]}, "b": {"300 K": [-637, -439, -245, -70], "600 K": [-702, -505, -307, -113], "900 K": [25, -509, -339, -141]}, "c": {"300 K": [-632, -434, -237, -45], "600 K": [-682, -484, -285, -83], "900 K": [-440, -506, -313, -113]}}, "conductivity_over_relaxation_time_1e18_per_ohm_m_s": {"300 K": [0.021, 0.21, 2.0, 15], "600 K": [0.016, 0.16, 1.5, 12], "900 K": [0.023, 0.13, 1.2, 9.9]}, "conductivity_over_relaxation_time_by_axis_1e18_per_ohm_m_s": {"a": {"300 K": [0.018, 0.18, 1.8, 14], "600 K": [0.015, 0.15, 1.4, 11], "900 K": [0.019, 0.12, 1.2, 9.7]}, "b": {"300 K": [0.0097, 0.096, 0.92, 7.5], "600 K": [0.0077, 0.077, 0.76, 6.4], "900 K": [0.018, 0.066, 0.64, 5.6]}, "c": {"300 K": [0.035, 0.35, 3.4, 23], "600 K": [0.025, 0.25, 2.4, 18], "900 K": [0.032, 0.19, 1.8, 14]}}, "undoped_seebeck_coefficient_microvolt_per_K": {"600 K": 19, "900 K": 32}, "undoped_seebeck_coefficient_with_scattering_by_density_of_states_microvolt_per_K": {"600 K": -171, "900 K": -113}, "undoped_seebeck_coefficient_by_axis_microvolt_per_K": {"a": {"600 K": -357, "900 K": -205}, "b": {"600 K": 604, "900 K": 396}, "c": {"600 K": -283, "900 K": -142}}, "undoped_conductivity_over_relaxation_time_1e18_per_ohm_m_s": {"600 K": 0.0004, "900 K": 0.019}, "undoped_conductivity_over_relaxation_time_by_axis_1e18_per_ohm_m_s": {"a": {"600 K": 0.00027, "900 K": 0.014}, "b": {"600 K": 0.00043, "900 K": 0.021}, "c": {"600 K": 0.00049, "900 K": 0.024}}, "undoped_carriers_of_each_sign_per_cm3": {"600 K": 1.3e+16, "900 K": 7.7e+17}, "fermi_level_above_the_conduction_band_bottom_eV": {"300 K": [-0.13, -0.07, -0.01, 0.09], "600 K": [-0.32, -0.2, -0.08, 0.08], "900 K": [-0.49, -0.34, -0.16, 0.05]}, "conductivity_mass_in_electron_masses": {"300 K": [1.3, 1.3, 1.4, 1.9], "600 K": [1.8, 1.8, 1.8, 2.4], "900 K": [2.3, 2.3, 2.3, 2.9]}, "seebeck_mass_in_electron_masses": {"300 K": [3.1, 3.0, 2.9, 1.7], "600 K": [2.3, 2.3, 2.2, 1.7], "900 K": [1.9, 1.9, 1.9, 1.6]}, "highest_power_factor_over_relaxation_time_1e10_W_per_m_K2_s": {"300 K": 13, "600 K": 17, "900 K": 19}, "doping_at_that_power_factor_per_cm3": {"300 K": 2e+20, "600 K": 3e+20, "900 K": 5e+20}, "seebeck_coefficient_at_that_power_factor_microvolt_per_K": {"300 K": -180, "600 K": -190, "900 K": -191}, "gap_of_these_bands_eV": 1.11}, "ground_state": {"method": "r²SCAN+rVV10", "program": "dft", "energy_above_hull_meV_per_atom": 89, "magnetic_order": "none"}, "notes_on_the_results": {"notes": ["The undoped crystal's own electrons and holes change the coefficient by 10 μV/K or more up to 10¹⁸ per cm³ at 900 K, and the second set's often at heavier doping and lower temperature too. Those values hang on the gap, and on giving electrons and holes the same relaxation time. r²SCAN usually makes a gap too narrow. HSE06 gives these bands a gap of 1.39 eV.", "The bands have a gap of 1.11 eV, against a gap of 1.60 eV without spin–orbit coupling.", "Within 0.3 eV of their bottom, the conduction bands have minima at a point near k = (0.29, 0.67, 0.32) (4 valleys, in one spin–orbit branch), at a point near k = (0, 0.12, 0) (2 valleys, in one spin–orbit branch, 0.01 eV higher), at a point near k = (0, 0.25, 0.37) (4 valleys, in one spin–orbit branch, 0.03 eV higher), at the zone-boundary point k = (0, 0, 0.5) (one valley, in one spin–orbit branch, 0.12 eV higher) and further off at other points. Here k is in the reciprocal axes of the conventional cell. Valleys with a barrier of under 15 meV between them count as one. Where the coupling parts the spins, a valley that is named for a point may lie beside it. Where two bands cross, the interpolation can make the crossing look like a valley.", "The sums count the calculated bands' states within 1.2 eV of the band edges, with BoltzTraP2's limit on the Fermi function's argument (fd._FD_XMAX) set to 60. For the second set, our script finds the mean squared velocity at each energy in bins of 0.005 meV, on up to eight randomly shifted k-meshes.", "BoltzTraP2 interpolated the bands from 3,674 k-points that symmetry leaves distinct, and misses further points near the edges by about 1 meV. The crystal's lattice planes lie up to 8.5 Å apart, so each k-point near a band edge was put on a line of 16 across the zone, at right angles to those planes. As a check, the sums were repeated with lines of half as many, with other random shifts. That changes the given tables of Seebeck coefficients and conductivities by 2% or less, with a coefficient's size taken as at least 86 μV/K and at most 500.", "The undoped values hang on the gap, and the coefficient above all on the assumption that electrons and holes have the same relaxation time. At 600 and 900 K the two sets disagree even in its sign, so the bands alone don't settle it. At 600 K they hold only for a perfect crystal, since a real one's defects can outnumber so few carriers. At 300 K so few carriers cross the gap that they aren't given."]}, "run_times": {"this_property": ["r²SCAN single point, 2 runs (20 atoms): 20 s (24 k-points) and 80 s (90 k-points) on 4 vCPUs (AMD EPYC).", "r²SCAN single point with band energies, 3 runs (20 atoms, 24 k-points): from 19 s (bands at 35 k-points) to 24 s (bands at 41 k-points) on 16 vCPUs (AMD EPYC), summing to 62 s.", "r²SCAN single point with band energies (20 atoms, 24 k-points, bands at 8 k-points): 25 s on 4 vCPUs (AMD EPYC).", "r²SCAN+SOC single point with band energies, 5 runs (20 atoms, 24 k-points): from 36 s (bands at 4 k-points) to 5.4 min (bands at 130 k-points) on 16 vCPUs, summing to 14 min.", "r²SCAN+SOC single point with band energies, 16 runs (20 atoms, 24 k-points): from 3.6 min to 20 min (both of those: bands at 205 k-points) on 16 vCPUs (Intel Xeon), summing to 1.9 h.", "BoltzTraP2, band interpolation and Boltzmann transport, 2 runs (20 atoms, 34 bands): 45 s (1,710 irreducible k-points) and 2.0 min (3,674 irreducible k-points) on 4 vCPUs (AMD EPYC).", "BoltzTraP2, band interpolation and search for valleys (20 atoms, 34 bands, 401 irreducible k-points): 10 s on 4 vCPUs (AMD EPYC).", "Together these used 35 vCPU-hours."]}}